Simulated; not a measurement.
{"material": "amorphous SiO₂/largely crystalline HfO₂ with an oxide layer of 50% Sr and 50% Y", "family": "dipole layers between amorphous silica and largely crystalline hafnia", "design": {"dopant": "Sr", "codopant": "Y", "share": 50}, "added_cations_1e14_per_cm2": {"Sr": 3.63, "Y": 3.63}, "method": "Learned potentials made this structure. NEP89 quenched the two films, and PET-MAD relaxed them, and then, with every mass set to 25 u, melted the middle of the stack at 5000 K, held it at 3200 K for 4.5 ps, cooled it to 1400 K in 9 ps and then to 100 K, and relaxed it. r²SCAN at 500 eV (PAW, Γ point, dipole correction) then relaxed it for up to 12 steps, towards 0.12 eV/Å. Atoms tagged 0 stayed where the potentials put them, and those tagged 2 moved as one body. The undoped stacks' and crystalline oxides' values were calculated beforehand in the DFT code, with the same PAW files. A threshold shift is the vacuum step of a blank, which is the same stack with a layer of HfO₂, less this stack's.", "check_against_measurements": "This method missed its check: for six elements, differences between mean shifts were 0.32 V off, where 0.25 was allowed and predicting no change gives 0.44. That supports a large change's direction, and not its size. The other quantities are unchecked. Measured with Sr alone, in other stacks: the most negative of five caps of unknown dose (Kirsch et al., Applied Physics Letters, 2008), whose shifts were 0.25 to 0.6 V in size (Sivasubramani et al., VLSI Symposium 2007). Measured with Y alone, in other stacks: −0.14 V for 0.1 nm of its oxide, and −0.22 V for 0.7 nm (Zheng et al., IEEE Transactions on Electron Devices, 2022).", "limits": "There is no silicon channel, gate metal or fixed charge, and the layer was put at the interface by hand. The potentials have no explicit long-range electrostatics. PET-MAD's energies favour large dipoles more than r²SCAN's do, so it probably exaggerates differences between layers. The slab's free faces can set its gap. The melt's height is fixed by an assumed volume for each oxide, which the added thickness mostly repeats.", "note": "This is one small glass. Its step scatters from glass to glass by 0.6 to 1.2 V, depending on the layer, so only the mean of many is a prediction. A state's shares are as the DFT code divides it among the atoms, and another division would give other shares.", "zero_of_the_shifts": "The blank only adds HfO₂ to HfO₂, which should shift nothing, yet its vacuum step lies 0.26 ± 0.05 V from that of the stack with no layer, for an unknown cause. So the zero of these shifts is unsure by about that much, and those from the blank were mostly more negative than the measured ones.", "threshold_shift_of_all_cells_V": {"mean": -0.611, "standard_error": 0.078, "cells": 128, "mean_from_the_stack_with_no_layer": -0.346}, "r2SCAN": {"vacuum_step_hafnia_less_silica_eV": -0.416, "slab_gap_eV": 3.683, "highest_filled_state_shares": {"O": 0.95, "Si": 0.04, "Hf": 0.0, "Y": 0.0, "Sr": 0.01}, "lowest_empty_state_shares": {"O": 0.58, "Si": 0.05, "Hf": 0.27, "Y": 0.03, "Sr": 0.07}, "threshold_shift_V": -0.583, "largest_force_left_eV_per_angstrom": 0.084, "dopants": {"Sr": {"effective_coordination_number": 5.45, "oxygen_bond_angstrom": 2.577, "share_of_its_oxygens_on_Si": 0.45, "share_of_its_oxygens_on_Hf": 0.59}, "Y": {"effective_coordination_number": 5.5, "oxygen_bond_angstrom": 2.285, "share_of_its_oxygens_on_Si": 0.58, "share_of_its_oxygens_on_Hf": 0.53}}, "Si_O_Si_bridges": 41, "oxygens_on_one_Si": 14, "O_O_bonds": 0}, "structure_from_the_learned_potentials": {"cell_angstrom": [10.5, 10.5, 29.0], "elements": "O O Si Si Si Si O Si O O O Si O O O O O O O O Si Si Si Si O O O O O O O Si O O O O O O Si O Si O O O Si Si Si Si O O Si Si Si O O O Si O O O O O O Si Si Si O O O O O O Hf O O O Hf O Hf O O Hf Hf O Hf O O O O Hf O Hf Hf O O O O O O O O O O O O O O O O Hf O O Hf Hf O Hf O O O O Hf Hf Hf O Hf Hf Hf Hf O O O O O O Hf O O O O Hf Hf O O Hf O O Y O O Sr O O O Sr Sr Sr Y O Y Y O O", "tags": "010000111110011101010010010000100010011011011011111011111011000100110000112111222221222122211122112221212111111212222112121212211211222112112121111111111111111111", "positions_angstrom": [[1.488, 1.186, 6.867], [3.664, 0.99, 10.301], [5.208, 3.607, 6.211], [2.001, 6.512, 8.432], [0.108, 1.765, 7.561], [2.524, 10.424, 6.641], [0.352, 3.002, 11.093], [9.172, 0.812, 13.355], [3.273, 1.62, 12.889], [3.219, 9.639, 12.444], [6.303, 2.06, 12.027], [10.142, 4.735, 7.861], [2.964, 9.984, 8.16], [8.265, 7.662, 13.117], [5.406, 9.665, 9.817], [1.133, 9.082, 16.515], [0.076, 7.246, 5.067], [10.268, 7.508, 14.894], [6.92, 10.474, 6.079], [7.803, 0.121, 13.668], [5.449, 0.636, 6.413], [6.545, 5.991, 6.352], [5.824, 6.076, 11.483], [3.738, 6.014, 6.076], [5.057, 3.62, 7.827], [6.522, 3.549, 9.681], [7.717, 6.801, 5.597], [5.443, 2.107, 5.734], [2.614, 6.814, 5.243], [1.752, 9.341, 5.709], [1.815, 7.001, 9.976], [5.653, 4.68, 8.89], [9.348, 0.839, 7.052], [1.266, 7.563, 7.436], [7.625, 9.07, 10.898], [9.539, 5.99, 7.041], [3.376, 6.123, 7.661], [9.894, 7.774, 11.004], [9.681, 4.086, 10.682], [9.103, 8.836, 6.182], [3.561, 1.173, 14.444], [0.089, 1.457, 9.154], [10.342, 3.314, 7.081], [10.463, 0.069, 14.107], [7.067, 2.425, 10.687], [9.23, 7.217, 5.996], [2.928, 0.518, 11.719], [8.325, 7.709, 11.474], [5.012, 5.549, 10.108], [9.258, 4.371, 9.16], [0.144, 1.398, 10.779], [4.172, 0.146, 9.038], [0.73, 6.83, 11.22], [7.396, 6.452, 11.002], [8.352, 3.405, 11.324], [10.413, 5.368, 11.362], [8.824, 6.876, 14.442], [7.96, 9.428, 8.276], [1.392, 0.548, 11.272], [7.393, 1.043, 9.843], [6.523, 4.466, 5.785], [3.907, 4.44, 5.648], [3.986, 0.092, 5.894], [7.058, 9.945, 9.617], [1.427, 7.761, 5.819], [8.323, 10.082, 6.85], [5.79, 4.934, 12.631], [5.102, 7.328, 12.191], [5.176, 6.732, 5.886], [1.083, 5.178, 8.472], [6.45, 5.825, 8.003], [5.37, 0.556, 8.033], [9.854, 8.091, 16.914], [6.215, 8.205, 19.815], [7.53, 4.339, 22.11], [3.364, 8.101, 14.967], [5.489, 2.043, 16.496], [9.256, 5.629, 20.283], [7.531, 8.12, 23.489], [0.535, 6.873, 21.908], [4.03, 4.344, 22.12], [5.781, 5.455, 22.394], [4.029, 8.123, 23.495], [8.081, 7.259, 15.882], [5.781, 0.211, 22.402], [0.531, 4.344, 22.12], [9.28, 1.574, 23.882], [4.498, 3.773, 17.217], [2.28, 1.579, 23.889], [4.03, 2.875, 23.513], [5.781, 1.576, 23.88], [4.042, 0.876, 19.6], [7.588, 6.622, 19.744], [9.172, 0.502, 20.112], [2.281, 9.271, 23.926], [2.28, 4.023, 23.933], [5.931, 8.934, 17.228], [3.612, 9.174, 19.079], [9.277, 4.019, 23.931], [0.533, 9.598, 22.11], [4.023, 1.626, 21.926], [5.694, 5.576, 20.266], [2.279, 6.828, 23.873], [5.905, 0.262, 20.149], [7.529, 1.621, 21.924], [2.378, 5.03, 14.904], [0.009, 6.275, 17.823], [10.219, 3.34, 19.255], [0.769, 2.726, 15.833], [4.357, 7.579, 19.894], [8.41, 8.125, 18.569], [4.019, 6.874, 21.909], [0.599, 5.174, 19.345], [0.532, 8.121, 23.494], [5.783, 9.267, 23.921], [2.281, 0.217, 22.407], [7.531, 9.594, 22.103], [4.695, 2.819, 19.656], [0.975, 1.034, 17.961], [4.029, 9.598, 22.11], [6.222, 6.9, 16.892], [0.53, 2.874, 23.514], [4.04, 4.558, 19.015], [9.282, 6.824, 23.862], [0.34, 1.468, 19.738], [9.28, 5.455, 22.394], [2.28, 5.461, 22.398], [2.482, 3.692, 16.275], [9.232, 10.034, 16.908], [5.784, 4.021, 23.932], [1.523, 7.017, 12.591], [2.476, 5.63, 20.21], [5.779, 6.827, 23.86], [0.532, 1.626, 21.927], [7.53, 2.872, 23.51], [4.458, 6.54, 18.169], [6.88, 3.115, 15.623], [9.279, 9.264, 23.919], [2.127, 4.248, 18.198], [7.138, 9.84, 18.577], [9.282, 0.211, 22.403], [2.186, 0.677, 20.33], [7.529, 6.867, 21.906], [0.383, 0.54, 16.172], [8.853, 5.257, 14.283], [4.959, 0.486, 14.954], [7.208, 3.465, 13.51], [9.212, 2.397, 13.804], [9.449, 0.825, 11.678], [0.516, 4.054, 13.588], [4.033, 0.931, 17.617], [3.777, 2.596, 15.176], [5.545, 6.143, 15.338], [5.847, 9.708, 12.826], [8.867, 4.163, 16.598], [7.242, 2.643, 19.855], [1.555, 8.804, 13.986], [7.266, 5.564, 18.044], [3.538, 9.401, 16.756], [4.0, 6.314, 13.914], [6.853, 1.222, 17.802], [2.377, 0.316, 15.162]]}, "structure_after_r2SCAN": {"cell_angstrom": [10.5, 10.5, 29.0], "elements": "O O Si Si Si Si O Si O O O Si O O O O O O O O Si Si Si Si O O O O O O O Si O O O O O O Si O Si O O O Si Si Si Si O O Si Si Si O O O Si O O O O O O Si Si Si O O O O O O Hf O O O Hf O Hf O O Hf Hf O Hf O O O O Hf O Hf Hf O O O O O O O O O O O O O O O O Hf O O Hf Hf O Hf O O O O Hf Hf Hf O Hf Hf Hf Hf O O O O O O Hf O O O O Hf Hf O O Hf O O Y O O Sr O O O Sr Sr Sr Y O Y Y O O", "tags": "010000111110011101010010010000100010011011011011111011111011000100110000112111222221222122211122112221212111111212222112121212211211222112112121111111111111111111", "positions_angstrom": [[1.488, 1.186, 6.867], [3.69, 1.136, 10.197], [5.208, 3.607, 6.211], [2.001, 6.512, 8.432], [0.108, 1.765, 7.561], [2.524, 10.424, 6.641], [0.409, 3.059, 11.041], [9.224, 0.92, 13.306], [3.212, 1.95, 12.733], [3.395, 9.929, 12.418], [6.38, 2.155, 12.065], [10.142, 4.735, 7.861], [2.964, 9.984, 8.16], [8.306, 7.735, 12.997], [5.38, 9.686, 9.82], [1.256, 9.382, 16.325], [0.076, 7.246, 5.067], [10.38, 7.788, 14.726], [6.92, 10.474, 6.079], [7.923, 0.141, 13.676], [5.449, 0.636, 6.413], [6.545, 5.991, 6.352], [5.801, 6.168, 11.394], [3.738, 6.014, 6.076], [5.057, 3.62, 7.827], [6.545, 3.588, 9.687], [7.717, 6.801, 5.597], [5.443, 2.107, 5.734], [2.614, 6.814, 5.243], [1.752, 9.341, 5.709], [1.836, 7.035, 9.951], [5.653, 4.68, 8.89], [9.348, 0.839, 7.052], [1.266, 7.563, 7.436], [7.617, 9.15, 10.874], [9.539, 5.99, 7.041], [3.376, 6.123, 7.661], [9.863, 7.8, 10.831], [9.73, 4.142, 10.661], [9.103, 8.836, 6.182], [3.635, 1.515, 14.269], [0.095, 1.477, 9.14], [10.342, 3.314, 7.081], [10.598, 0.263, 13.968], [7.101, 2.468, 10.692], [9.23, 7.217, 5.996], [2.986, 0.744, 11.642], [8.315, 7.77, 11.365], [4.973, 5.568, 10.065], [9.256, 4.406, 9.154], [0.179, 1.449, 10.754], [4.172, 0.146, 9.038], [0.719, 6.929, 11.162], [7.368, 6.53, 10.892], [8.401, 3.466, 11.292], [10.463, 5.432, 11.331], [8.973, 7.062, 14.324], [7.96, 9.428, 8.276], [1.439, 0.599, 11.223], [7.366, 1.09, 9.822], [6.523, 4.466, 5.785], [3.907, 4.44, 5.648], [3.986, 0.092, 5.894], [7.034, 9.992, 9.595], [1.427, 7.761, 5.819], [8.323, 10.082, 6.85], [5.803, 5.054, 12.562], [5.078, 7.436, 12.062], [5.176, 6.732, 5.886], [1.083, 5.178, 8.472], [6.45, 5.825, 8.003], [5.37, 0.556, 8.033], [9.979, 8.406, 16.722], [6.33, 8.545, 19.523], [7.727, 4.799, 21.88], [3.523, 8.376, 14.827], [5.584, 2.385, 16.308], [9.444, 6.055, 20.061], [7.728, 8.58, 23.259], [0.733, 7.334, 21.678], [4.228, 4.805, 21.89], [5.978, 5.916, 22.164], [4.226, 8.583, 23.265], [8.231, 7.476, 15.745], [5.978, 0.672, 22.172], [0.728, 4.804, 21.89], [9.478, 2.034, 23.652], [4.601, 4.142, 17.001], [2.477, 2.039, 23.66], [4.228, 3.335, 23.283], [5.978, 2.036, 23.65], [4.244, 1.255, 19.39], [7.734, 6.991, 19.531], [9.393, 0.971, 19.923], [2.478, 9.731, 23.696], [2.478, 4.484, 23.703], [6.058, 9.253, 16.931], [3.772, 9.553, 18.862], [9.474, 4.48, 23.701], [0.731, 10.058, 21.88], [4.22, 2.086, 21.697], [5.838, 5.988, 20.048], [2.476, 7.289, 23.643], [6.103, 0.62, 19.909], [7.726, 2.082, 21.694], [2.404, 5.319, 14.859], [0.21, 6.633, 17.632], [10.323, 3.757, 18.983], [0.863, 3.005, 15.709], [4.455, 7.917, 19.652], [8.553, 8.463, 18.352], [4.216, 7.334, 21.679], [0.774, 5.582, 19.171], [0.73, 8.581, 23.264], [5.98, 9.727, 23.691], [2.478, 0.677, 22.177], [7.728, 10.054, 21.873], [4.963, 3.181, 19.396], [1.118, 1.326, 17.778], [4.226, 10.058, 21.88], [6.33, 7.198, 16.7], [0.728, 3.334, 23.284], [4.236, 4.912, 18.822], [9.479, 7.284, 23.632], [0.543, 1.916, 19.519], [9.478, 5.915, 22.164], [2.477, 5.921, 22.168], [2.575, 3.967, 16.196], [9.342, 10.352, 16.721], [5.981, 4.481, 23.702], [1.499, 7.242, 12.507], [2.696, 6.139, 19.96], [5.976, 7.287, 23.63], [0.73, 2.086, 21.697], [7.728, 3.332, 23.28], [4.583, 6.872, 17.918], [7.009, 3.472, 15.52], [9.476, 9.725, 23.69], [2.291, 4.475, 18.155], [7.237, 10.143, 18.29], [9.479, 0.671, 22.173], [2.391, 1.131, 20.108], [7.726, 7.328, 21.676], [0.49, 0.844, 16.003], [9.05, 5.442, 14.189], [5.056, 0.868, 14.762], [7.318, 3.699, 13.428], [9.261, 2.505, 13.746], [9.463, 0.901, 11.624], [0.647, 4.135, 13.502], [4.128, 1.316, 17.416], [3.836, 2.949, 14.983], [5.737, 6.421, 15.124], [5.923, 9.764, 12.913], [9.031, 4.456, 16.519], [7.505, 2.963, 19.576], [1.673, 9.048, 13.865], [7.393, 5.88, 17.87], [3.644, 9.745, 16.577], [4.072, 6.512, 13.861], [6.963, 1.531, 17.555], [2.491, 0.629, 15.011]]}, "run_times": ["melt and quench of 2 cells with the learned potential PET-MAD, 64 runs (162 atoms): 1,998 to 7,492 s each on 4 vCPUs (AMD EPYC, Intel Xeon).", "r²SCAN relaxation, 128 runs (162 atoms): 122 to 1,138 s each on 16 vCPUs (AMD EPYC, Intel Xeon).", "HSE06 single point, 4 runs (162 atoms): 464 to 1,174 s each on 16 vCPUs (AMD EPYC, Intel Xeon)."]}